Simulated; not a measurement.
{"formula": "Sc4AgGa3", "space_group": "P4/mmm", "property": "electric field gradients and quadrupole couplings", "method": {"name": "r²SCAN", "program": "dft", "known_error": "In our tests on 74 crystals, 83 quadrupole couplings of various elements lay typically 10% from the measured ones, and within 25% four times in five, though small ones can be far off."}, "notes": ["The gradients are for atoms at rest. Vzz is the tensor's principal value of largest size. A coupling is the size of eQVzz/h, for the isotope's tabulated quadrupole moment Q (Stone, IAEA, INDC(NDS)-0833, 2021). A site's number counts its element's sites in the structure's order."], "caution": "Some of these results are doubtful; see the notes after them.", "values": {"sites": {"Sc": {"Vzz_1e21_V_per_m2": 0.29, "asymmetry": 0.5, "isotope": "45Sc", "quadrupole_coupling_size_MHz": 1.54, "highest_NQR_line_MHz": 0.322}, "Ag": {"Vzz_1e21_V_per_m2": 0.06, "asymmetry": 0.0}, "Ga1": {"Vzz_1e21_V_per_m2": -4.18, "asymmetry": 0.0, "Vzz_axis": "along c", "isotope": "69Ga", "quadrupole_coupling_size_MHz": 17.3, "highest_NQR_line_MHz": 8.65}, "Ga2": {"Vzz_1e21_V_per_m2": 3.32, "asymmetry": 0.0, "Vzz_axis": "along c", "isotope": "69Ga", "quadrupole_coupling_size_MHz": 13.7, "highest_NQR_line_MHz": 6.86}, "Ga3": {"Vzz_1e21_V_per_m2": -1.3, "asymmetry": 0.0, "Vzz_axis": "along c", "isotope": "69Ga", "quadrupole_coupling_size_MHz": 5.37, "highest_NQR_line_MHz": 2.69}}}, "structure": {"cell": {"a": 4.735, "c": 6.786}, "sites": [["Sc", "4i", 0, 0.5, 0.2532], ["Ag", "1a", 0, 0, 0], ["Ga", "1b", 0, 0, 0.5], ["Ga", "1c", 0.5, 0.5, 0], ["Ga", "1d", 0.5, 0.5, 0.5]], "relaxed_in": "r²SCAN", "starting_structure": "a calculated one from the Alexandria database"}, "ground_state": {"method": "r²SCAN", "program": "dft", "energy_above_hull_meV_per_atom": 28, "magnetic_order": "none"}, "notes_on_the_results": {"notes": ["By Löwdin's projections, Ga1's p orbital along the axis of Vzz holds 1.05 electrons, and the two across it 0.83 each on average; Ga2's p orbital along the axis of Vzz holds 0.82 electrons, and the two across it 1.01 each on average; Ga3's p orbital along the axis of Vzz holds 0.87 electrons, and the two across it 0.85 each on average. These counts move charge from anions to cations, so they compare only between sites with like neighbours, and to about 0.03 electron. In our tests such counts followed large changes of a gradient, but not always those of about 10%.", "At Sc and Ag, a coarser mesh of k-points may change the gradient by up to a quarter, or by 0.04 × 10²¹ V/m² where it is small."]}, "run_times": {"this_property": ["r²SCAN single point with electric field gradients (8 atoms, 2,592 k-points): 15 s on 16 vCPUs (AMD EPYC).", "r²SCAN single point with electric field gradients (8 atoms, 1,210 k-points): 19 s on 4 vCPUs (AMD EPYC).", "r²SCAN single point (8 atoms, 576 k-points): 24 s on 4 vCPUs (AMD EPYC).", "Together these used 6.9 vCPU-minutes."]}}